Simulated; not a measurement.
{"formula": "Ti10PdSb5", "space_group": "I422", "property": "optical response and colour of a metal", "method": {"name": "r²SCAN", "program": "dft", "known_error": "In our tests on 21 metals, its reflectance near 633 nm missed the measured one by 4 percentage points in the median, but by 19 to 28 in copper, TiN and AuAl₂, and in an earlier test by 38 in VN."}, "notes": ["The spectrum is that of independent particles, without local fields or spin–orbit coupling. The free electrons' damping isn't calculated, but taken as 0.1 eV. The transitions between bands are smeared by 0.1 eV, and their lifetimes, which would smooth peaks and dips, are left out.", "A reflectance is a flat surface's at normal incidence, and the colour is that of its mirror reflection in daylight. They and ε are means over polarisations. The film is free-standing and has that mean ε, and the sunlight is AM1.5G. The sphere is far smaller than the wavelength, and a value for a range is a mean over photon energy. The dip is the lowest clear local minimum from 390 to 750 nm, and its place is only rough.", "The lowest plasmon is taken as the first energy at which ε₁ rises through zero with an ε₂ under 2, or under 5 if that zero is sharp. The strongest peak of energy loss can lie far higher. Over 8 eV ε₁ often grazes zero, so the plasmon can be many eV wide, and another zero could have counted. Its energy hasn't been tested against measurement."], "structure": {"cell": {"a": 10.493, "c": 5.266}, "sites": [["Ti", "4c", 0, 0.5, 0], ["Ti", "16k", 0.0766, 0.2244, 0.2478], ["Pd", "2a", 0, 0, 0], ["Sb", "2b", 0, 0, 0.5], ["Sb", "8j", 0.1635, 0.6635, 0.25]], "relaxed_in": "r²SCAN", "starting_structure": "a guess, made by putting other elements into another crystal's structure, and relaxing or resizing it with learned potentials"}, "values": {"unscreened_plasma_energy_of_free_electrons_eV": 1.88, "least_unscreened_plasma_energy_over_polarisations_eV": 1.3, "polarisation_of_plasmon_and_onset": "along c", "lowest_plasmon_eV": 17.65, "interband_onset_eV": null, "reflectance_percent": {"450 nm": 42, "550 nm": 40, "633 nm": 47, "650 nm": 49}, "permittivity_at_633_nm": {"ε1": -0.24, "ε2": 13}, "dip_in_reflectance": {"wavelength_nm": 530, "reflectance_percent": 39}, "interband_ε2": {"0.5 eV": 74, "0.75 eV": 55, "1 eV": 40, "1.25 eV": 31, "1.5 eV": 21, "2 eV": 13, "3 eV": 14, "5 eV": 9.9}, "plasmonic_quality_−ε1/ε2_at_633_nm": 0.02, "colour_CIELAB": {"L*": 71, "a*": 5, "b*": 0, "C*": 5}, "sunlight_absorbed_by_an_opaque_piece_percent": 46, "daylight_through_a_10_nm_film_percent": 36, "width_of_hyperbolic_range_eV": 0.0, "absorption_of_a_small_sphere_in_water_um2_per_um3": {"400 to 700 nm": 16, "700 to 1350 nm": 6.0}, "mean_interband_ε2_from_800_to_2500_nm": 43}, "ground_state": {"method": "r²SCAN", "program": "dft", "energy_above_hull_meV_per_atom": 0, "magnetic_order": "none"}, "notes_on_the_results": {"notes": ["The free electrons' plasma energy is 1.88 eV (1.3 across c and 2.7 along c). The plasmon is given for light polarised along c, where the crystal conducts best. That polarisation's ε₁ first rises through zero at 2.09 eV, but with an ε₂ of 12 that is too damped to count as a plasmon. The lowest zero that is sharp, or has little loss, is the plasmon at 17.65 eV.", "Up to 8 eV, the mean ε₂ of the transitions between bands has a local peak of 14 at 2.9 eV. For light polarised along c, the ε₂ of the transitions between bands is already over 1 at 0.3 eV, the lowest energy that is looked at, so no onset is given. A clear window, in which it stays under 1 just above the plasmon, is looked for only where the plasmon lies under 5 eV.", "At 633 nm, by axis, ε is 0.61 + 13i across c and −1.9 + 12i along c. Depending on the polarisation, it reflects 46% across c and 49% along c, a contrast of 3 points.", "The absorption of a small sphere of it in water has no strong, clear peak between 0.5 and 5 eV, but rises to 48 μm² per μm³ by 5 eV. The sphere's plasmon needs ε₁ near −3.5 and a small ε₂.", "From 4.90 eV to 6.14 eV, ε₁ is negative for one polarisation and positive for another, and that is the widest of several such stretches. But to count as hyperbolic it has to be larger in size than ε₂ in both, and no such range is 0.05 eV wide. Within that stretch it comes nearest at 5.38 eV, where ε is 0.73 + 8.3i across c and −0.77 + 8.8i along c."]}, "run_times": {"this_property": ["r²SCAN single point with independent-particle optics (16 atoms, 256 k-points, 128-point k-mesh for the optics, 248 bands, k·p interpolation between the k-points): 3.6 min on 4 vCPUs (AMD EPYC)."]}}